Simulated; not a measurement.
{"formula": "CaZnOS", "space_group": "P6_3mc", "property": "point defect", "of": {"defect": "La on Ca's site"}, "method": {"name": "DD-RSH-CAM supercell at one k-point, with the atoms held where r²SCAN left them after a search in PBEsol, and corrected for its size", "program": "VASP 6.6.1, with our DFT code for the band gap and the permittivities, and pydefect 0.10.1 for the correction", "known_error": "Seventeen donors' levels were 0.19 eV from measured ones on average, but the six deeper than 0.1 eV were 0.4 off and the worst 1.7."}, "notes": ["Charges from +1 to −1 were calculated, in a supercell of 56 atoms whose images lie 9.9 Å apart. There, at one mean-value k-point, away from Γ, VASP relaxed ten defect structures with PBEsol, and then, with r²SCAN, the best at each charge that the defect held. A relaxation stops, often at its first step in the second functional, once it is predicted to gain under 4 meV more in the first or 8 meV in the second, and that gain is counted. One that runs out of steps may have up to 50 meV left. The size correction (after Kumagai and Oba) uses a static permittivity of 10.3.", "VASP then ran DD-RSH-CAM on three of the defect's structures and on the perfect cell, with the atoms held. Those are the states that were stable in r²SCAN or might become so, with any other spin that lay lowest in PBEsol but that neither of the two could hold, and the hybrid hasn't tested any other charge. The valence-band top is the perfect cell's highest level, moved by r²SCAN's step from its k-point to the true top, and the gap of 5.0 eV is DD-RSH-CAM's by our DFT code. DD-RSH-CAM's share of exact exchange falls from 100% at short range to 22% at long range, which is the inverse of the crystal's electronic permittivity, and is half way between at 0.4 Å.", "This La has its usual valence at a charge of +1, so at −1 the last electrons may be trapped on the host's atoms beside it. Only the nearest neighbours are listed, so longer bonds may be left out.", "In our tests on nine oxides of Zn, Cd or main-group metals, DD-RSH-CAM's gap was always wider than the measured one, by 0.7 eV on average. So this gap may be too wide, and levels may lie nearer one edge or both than is given.", "The remaining notes are on the crystal's structure and ground state.", "The gap in r²SCAN is typically 20 to 30% too narrow, by our tests."], "values": {"host_band_gap_eV": 4.97, "stable_charges": [1, -1], "transition_levels": [{"charges": "+1/-1", "above_valence_band_eV": 4.81, "below_conduction_band_eV": 0.16}]}, "structure": {"cell": {"a": 3.75, "c": 11.333}, "sites": [["Ca", "2b", "1/3", "2/3", 0], ["Zn", "2a", 0, 0, 0.229], ["O", "2a", 0, 0, 0.0616], ["S", "2b", "1/3", "2/3", 0.3107]], "relaxed_in": "r²SCAN", "starting_structure": "a calculated one from the Materials Project"}, "ground_state": {"method": "r²SCAN", "program": "our DFT code", "energy_above_hull_meV_per_atom": 5, "magnetic_order": "none"}, "notes_on_the_results": {"notes": ["As the Fermi level rises through the gap, the defect's charge goes from +1 to −1. (+1/−1) lies 4.81 eV above the valence-band top and 0.16 eV below the conduction-band bottom. It takes more than one electron at once (negative U), and there the charge 0 lies 0.13 eV higher by a hydrogen-like estimate.", "Counting from the valence-band top, the study from r²SCAN's energies, in HSE06's gap of 4.0 eV, has (+1/−1) at 3.94 eV. That puts (+1/−1) 0.10 eV below HSE06's conduction-band bottom.", "At a charge of +1, it has 3 O at 2.29 Å and 3 S at 3.12 Å, where Ca had 3 O at 2.28 Å and 3 S at 3.05 Å. At a charge of −1, it has 3 O at 2.29 to 2.32 Å and 3 S at 3.16 to 3.23 Å, where Ca had 3 O at 2.28 Å and 3 S at 3.05 Å, and lies 0.3 Å off the site, and one Zn atom has moved 1.3 Å towards the defect's site.", "Where La has a partly filled d or f shell, its levels are less sure, since its structures and spins come from semilocal functionals, and a hybrid too can misplace such a shell. At a charge of −1 the extra electrons spread widely from each of the search's usual starting structures that settled in PBEsol, whose conduction band lies too low. So three distorted starting structures were relaxed again at a k-point where that band lies 0.74 eV higher. The lowest structure that kept those electrons localised was relaxed in r²SCAN at the usual k-point, and kept them there too."]}, "run_times": {"this_property": ["Our DFT code, r²SCAN DFPT permittivity and Born charges with their ground state (8 atoms, 72 k-points, further k-points of its own for the field's response): 20 s on 4 vCPUs (AMD EPYC).", "Our DFT code, RPA@r²SCAN dielectric matrix at one q-point with its ground state (8 atoms, 4 k-points, 1,239 empty bands, 150 eV screening cutoff): 6 s on 16 vCPUs (AMD EPYC).", "Our DFT code, DD-RSH-CAM single point (8 atoms, 50 k-points): 22 s on 16 vCPUs (AMD EPYC).", "Our DFT code, r²SCAN single point (8 atoms, 72 k-points): 8 s on 4 vCPUs (Intel Xeon Platinum 8223CL).", "Our DFT code, HSE06 single point (8 atoms, 50 k-points): 16 s on 16 vCPUs (Intel Xeon).", "Our DFT code, r²SCAN single point with band energies (8 atoms, 192 k-points, bands at 4 k-points): 11 s on 4 vCPUs (Intel Xeon).", "Our DFT code, r²SCAN DFPT Γ-point phonons, permittivity and Born charges with their ground state (8 atoms, 72 k-points, further k-points of its own for the field's response): 42 s on 4 vCPUs (AMD EPYC).", "pydefect, finite-size charge corrections, 17 runs: 2 to 4 s each on 4 vCPUs, summing to 41 s.", "Its runs, timed or not, include those on the perfect crystal, and the semilocal search for the defect's structures."]}}